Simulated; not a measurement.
{"fragment": "CH3", "formula": "CH3", "covered_by": "CH3*, 6 in the cell, or 4.1 a nm²", "face": "θ-CuAl₂(001)", "about": "Part of a network of reactions for the thermal atomic layer deposition of CuAl2 on itself. The slab was cut from the crystal at rev-vdW-DF2's lattice (a = 6.044, c = 4.870 Å), and is 7.1 Å thick, with its lowest 55% of atoms held and Al outermost. In rev-vdW-DF2 it had the lowest surface energy of 29 endings of 9 low-index faces that aren't polar, each in its smallest cell, at chemical potentials midway between those of the film's equilibria with its two neighbouring solids. In rev-vdW-DF2's tests of this slab with Cl, CO and an adatom, a finer k-mesh than the energies' moved an energy of adsorption by up to 0.07 eV (5.8%), a wider cell (where the site was the same) by 0.02 eV (1.8%), and more held layers by 0.10 eV (8.0%), where the percentages are of those energies' mean size. The film is taken to be this form of the crystal, though it may grow in another, or be amorphous.", "method": "Plane-wave PAW DFT in our DFT code. rev-vdW-DF2 made the structures and vibrations, from starts that learned potentials proposed, and r²SCAN+rVV10, optB88-vdW and RPBE are single points on those structures. optB88-vdW is close kin to rev-vdW-DF2, so their agreement shows little. RPBE has no dispersion, so it binds large fragments too weakly, to the slab and to each other. A star marks what is adsorbed. Energies are electronic, with no zero-point energy unless they say so. PET-MAD ran with D3 dispersion. The slab is Al64Cu24, with its lowest 48 atoms held, in a cell of 1.46 nm² by 22.5 Å, with a dipole correction. Its k-mesh is 3×3 for structures and 3×3 for energies, which are extrapolated from a Gaussian smearing of 0.2 eV. Each energy had a search for lower electronic states. rev-vdW-DF2's also tested for a magnet, and the other methods have spin only where it found one. In a bond or a structure the slab's atoms are marked (s) and the layer's (l), and z is from the slab's highest atom under the layer alone. Atoms count as bonded within 1.22 times the sum of their covalent radii plus 0.1 Å, and hollows of different stacking aren't told apart. Wavenumbers are with the slab held still, so by the reduced mass the stretch of a bond to one of its atoms is too low, by up to about half where that atom is much the lighter. The layer is held still too, so the stretch of a heavy atom's bond to one of its light atoms can be several times too low. The layer's copies are spectators, and whatever the equation names is added to them. Every structure has that same count, which stay whole on the slab but are arranged anew, and its energy is taken against the layer alone, as its own search arranged it, which needn't be the lowest way. What is added can squeeze the spectators into the rest of a small cell, which can cost more than on a wide face at this coverage. Only a metal atom that is added, bare or in a complex, may bond to spectators, and not if one of its ligands is their like. Any other bond to one counts as another species, and so as another step. Whether such a layer would form, or last at a process's temperature, isn't tested here.", "the_layer_alone_in_rev-vdW-DF2": {"copies_by_their_bonds": {"C to 1 Al": 6}, "it_rebuilds_the_face": "It moves atoms of the slab by up to about 0.8 Å."}, "known_errors": ["Against 9 binding energies of H, O and small molecules on Ru, Rh and Ir, derived from measurements, the mean absolute error was 0.33 eV (29% of the mean size) in rev-vdW-DF2, 0.49 (43%) in r²SCAN+rVV10, 0.33 (29%) in optB88-vdW and 0.29 (25%) in RPBE. In rev-vdW-DF2, all of them were too strong. RPBE's error is mostly that of NH₃ and two alkanes, which it binds too weakly or not at all. In rev-vdW-DF2, 7 differences between them of over 0.2 eV (0.61 on average) were 25% off, and 100% had the right sign. So rev-vdW-DF2 missed our pass mark (0.2 eV and 25%, with differences under 50% off and 85% right in sign). Trends between faces are barely tested. No measured case had a halogen, a precursor or a large ligand, or was on Mo or a compound.", "That check is of clean faces. Among spectators only two values were checked, water's binding among O on Ru and CO's barrier to burning among O on Rh (with 0.44 of a layer, against the measured 0.5), and the mean absolute error was 0.18 eV (20% of the mean size) in rev-vdW-DF2, 0.33 (37%) in r²SCAN+rVV10, 0.18 (21%) in optB88-vdW and 0.27 (30%) in RPBE. These are too few for a pass.", "A lower arrangement may exist. A fragment that is no step's reactant has seldom had such a start.", "Of 161 random states and tops on covered faces, a search twice as long from another seed found one lower by over 0.1 eV for 29 (18%), by 1.12 eV at most, and only a higher one for 25. It found one for 1 of the 2 that had none.", "In 14 random cases with no spin in the narrower cells, VASP's r²SCAN+rVV10 gave the saddles' heights over their two ends within 0.008 eV of this program's on average (1.0% of their mean size), and 0.04 eV at worst."], "search": "The learned potential PET-MAD relaxed 56 starts, and then 32 changes to the lowest. Some were set aside, as a spectator broke up (2 starts). Another learned potential relaxed the lowest again. DFT relaxed 4 of the proposed structures.", "reaction": "CH3(g) → CH3*", "its_energy_eV": {"covered": {"rev-vdW-DF2": -2.29, "r²SCAN+rVV10": -2.33, "optB88-vdW": -2.33, "RPBE": -1.86, "range": "0.47 eV, 21% of their mean size (0.04 eV without RPBE)", "signs": "agree"}, "clean": {"rev-vdW-DF2": -2.27, "r²SCAN+rVV10": -2.11, "optB88-vdW": -2.3, "RPBE": -1.95}}, "rise_from_the_clean_face_eV": {"rev-vdW-DF2": -0.02, "r²SCAN+rVV10": -0.23, "optB88-vdW": -0.03, "RPBE": 0.09, "range": "0.32 eV, of values near zero (0.21 eV without RPBE)", "signs": "differ, but only by RPBE's"}, "in_rev-vdW-DF2": {"bonded": "C to 1 Al", "bonded_on_the_clean_face": "C to 1 Al", "bonds_to_the_slab_Å": {"C1–Al(s)": [1.98]}, "own_bonds_Å": {"C1–H2": 1.1, "C1–H3": 1.1, "C1–H4": 1.1}, "bader_charge_e": -0.7, "bader_charges_e": {"C1": -0.7, "H2": -0.0, "H3": -0.0, "H4": 0.0}, "work_function_eV": {"the_layer_alone": 4.43, "with_it": 4.41}, "to_the_nearest_spectators_Å": ["H4–H(l) 2.27", "H4–H(l) 2.96", "H2–H(l) 4.22"], "structure_Å": "C1 0.00 0.00 1.90; H2 -0.89 0.47 2.33; H3 0.89 0.48 2.34; H4 0.02 -1.06 2.18; Al(s) 0.12 0.27 -0.07; H(l) -1.67 -2.58 2.30; H(l) 2.53 -2.60 2.33; H(l) -5.11 0.29 2.31"}, "notes_on_the_results": {"doubts": ["CH3*, with the layer, moves an atom of the slab by about 0.85 Å, so it doesn't simply lie on the face as that was cut."]}, "run_times": ["a search for a fragment's layers with the learned potential PET-MAD (168 atoms): 4,429 s on 16 vCPUs (AMD EPYC).", "anneals by molecular dynamics, and relaxations with a learned potential, and not DFT (112 atoms): 101 s on one shared H100.", "relaxations with a learned potential, and not DFT, 2 runs (112 to 116 atoms): 1 s each on one shared H100.", "rev-vdW-DF2 relaxation of a slab in our DFT code, 9 runs (112 to 116 atoms): 94 to 225 s each on 16 vCPUs (AMD EPYC, Intel Xeon).", "rev-vdW-DF2 single point on a slab in our DFT code, with a search for lower electronic states, 3 runs (112 to 116 atoms): 40 to 402 s each on 16 vCPUs (AMD EPYC, Intel Xeon).", "a search for a fragment's poses with the learned potential PET-MAD (92 atoms): 115 s on 16 vCPUs (AMD EPYC).", "a search for a fragment's poses among spectators with the learned potential PET-MAD (116 atoms): 283 s on 16 vCPUs (AMD EPYC).", "r²SCAN+rVV10 single point on a slab in our DFT code, with a search for lower electronic states, 2 runs (112 to 116 atoms): 110 to 178 s each on 16 vCPUs (AMD EPYC).", "optB88-vdW single point on a slab in our DFT code, with a search for lower electronic states, 2 runs (112 to 116 atoms): 34 to 38 s each on 16 vCPUs (AMD EPYC).", "RPBE single point on a slab in our DFT code, with a search for lower electronic states, 2 runs (112 to 116 atoms): 30 to 70 s each on 16 vCPUs (AMD EPYC, Intel Xeon).", "rev-vdW-DF2 force constants of an adsorbate by finite differences in our DFT code (116 atoms): 1,297 s on 16 vCPUs (AMD EPYC)."]}